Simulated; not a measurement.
{"formula": "Tl3Ho2TmSe6", "space_group": "C2/m", "property": "electric field gradients and quadrupole couplings", "method": {"name": "r²SCAN+rVV10", "program": "our DFT code", "known_error": "In our tests on 74 crystals, 83 quadrupole couplings of various elements lay typically 10% from the measured ones, and within 25% four times in five, though small ones can be far off."}, "notes": ["The gradients are for atoms at rest. Vzz is the tensor's principal value of largest size. A site's number counts its element's sites in the structure's order.", "Spin–orbit coupling is left out, which can move the gradients at and beside Tl. In our tests it moved some heavy elements' by next to nothing, and Bi's in Bi₂Se₃ by over half.", "We haven't compared a gradient at Tl1 and Tl2 with measurement, so the known error doesn't cover it.", "The remaining notes are on the crystal's structure and ground state.", "Ho and Tm are calculated as trivalent, with their 4f electrons held in the core, so those moments and levels are left out. Their PAW files are pslibrary's, regenerated with an added f projector that was set by agreement with VASP.", "Tm's empty 4f level may really lie below the conduction band, and narrow the gap.", "The gap in r²SCAN+rVV10 is typically 20 to 30% too narrow, by our tests.", "With spin–orbit coupling a gap in r²SCAN+rVV10 is usually too narrow, so it needn't be nearer the real one than the gap without.", "The ground state's values with spin–orbit coupling are our DFT code's without it, plus the changes that VASP finds in r²SCAN, since our DFT code can't add it with our PAW files that hold 4f electrons in the core."], "caution": "The crystal's structure or ground state is in some doubt; see the notes after the results.", "values": {"sites": {"Tl1": {"Vzz_1e21_V_per_m2": -6.64, "asymmetry": 0.09}, "Tl2": {"Vzz_1e21_V_per_m2": -6.61, "asymmetry": 0.03}, "Ho": {"Vzz_1e21_V_per_m2": null}, "Tm": {"Vzz_1e21_V_per_m2": null}, "Se1": {"Vzz_1e21_V_per_m2": 2.71, "asymmetry": 0.07, "Vzz_axis": "at 55° to its shortest bond (to Tm)"}, "Se2": {"Vzz_1e21_V_per_m2": 2.64, "asymmetry": 0.07, "Vzz_axis": "at 54° to its shortest bond (to Tm)"}}}, "structure": {"cell": {"a": 7.096, "b": 12.292, "c": 8.054, "beta": 107.08}, "sites": [["Tl", "2a", 0, 0, 0], ["Tl", "4g", 0, 0.3328, 0], ["Ho", "4h", 0, 0.1666, 0.5], ["Tm", "2d", 0, 0.5, 0.5], ["Se", "4i", 0.2371, 0, 0.7044], ["Se", "8j", 0.2336, 0.3344, 0.7038]], "relaxed_in": "r²SCAN+rVV10", "starting_structure": "a calculated one from the Alexandria database"}, "ground_state": {"method": "r²SCAN+rVV10", "program": "our DFT code", "energy_above_hull_meV_per_atom": 0, "magnetic_order_without_4f_moments": "none"}, "notes_on_the_results": {"notes": ["In 10²¹ V/m², Vzz comes out as +1.6 (asymmetry 0.12) at Ho and +1.07 (asymmetry 0.18) at Tm. That isn't given as a value, since the 4f electrons are frozen as a round shell, which leaves out their own gradient.", "By Löwdin's projections, Se1's p orbital along the axis of Vzz holds 1.53 electrons, and the two across it 1.58 each on average; Se2's p orbital along the axis of Vzz holds 1.53 electrons, and the two across it 1.58 each on average. These counts move charge from anions to cations, so they compare only between sites with like neighbours, and to about 0.03 electron. In our tests an imbalance of under 0.2 electron followed the gradient poorly.", "The remaining notes are on the crystal's structure and ground state.", "The ground state's band edges weren't searched for again with spin–orbit coupling, so its gap with that may be too wide."]}, "run_times": {"this_property": ["Our DFT code, r²SCAN+rVV10 single point with electric field gradients (12 atoms, 108 k-points): 41 s on 16 vCPUs (Intel Xeon).", "Our DFT code, r²SCAN+rVV10 single point (12 atoms, 108 k-points): 15 s on 16 vCPUs (Intel Xeon).", "Together these used 15 vCPU-minutes."]}}